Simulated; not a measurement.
{"formula": "ZnGeTeO6", "space_group": "P312", "property": "Raman spectrum", "method": {"name": "harmonic modes at Γ, from force constants, Born charges and Raman tensors by perturbation theory in r²SCAN, with Placzek's formula for a powder's areas at 532 nm and 300 K, off resonance", "program": "The DFT code, with our own scripts for the modes, their symmetries and their areas", "known_error": "In our tests on 40 insulators, half of 110 measured Raman lines were met within 1.4%, and nine in ten within 7%; the line of largest area was the one that is measured strongest in 8 of 10 crystals (whose spectra we took from memory), and no efficiency was set against a measured one."}, "notes": ["Strongest means of largest area. Widths aren't calculated, and a narrow line may stand taller.", "Only a few kinds of bond are examined in naming a mode's motion, so it may also stretch others.", "Stability away from Γ wasn't calculated.", "The values leave out spin–orbit coupling.", "The remaining notes are on the crystal's structure and ground state.", "The gap in r²SCAN is typically 20 to 30% too narrow, by our tests."], "caution": "Some of these results are doubtful; see the notes after them.", "structure": {"cell": {"a": 4.981, "c": 4.516}, "sites": [["Zn", "1a", 0, 0, 0], ["Ge", "1d", "1/3", "2/3", 0.5], ["Te", "1f", "2/3", "1/3", 0.5], ["O", "6l", 0.0047, 0.3598, 0.7306]], "relaxed_in": "r²SCAN", "starting_structure": "a calculated one, made by putting other elements into a structure from the Materials Project or the Crystallography Open Database and relaxing it with the learned potential PET-OMat"}, "values": {"lines_allowed_by_symmetry": 11, "strongest_line_cm-1": 710, "strongest_line_percent_of_area": 83, "strongest_line_efficiency_1e-9_per_cm_per_sr": 530, "total_efficiency_1e-9_per_cm_per_sr": 630, "lines": [{"frequency_cm-1": 143, "symmetry": "E", "area_percent_of_strongest": "<1", "kinetic_energy_and_motion": "Zn 82%"}, {"frequency_cm-1": 298, "symmetry": "E", "area_percent_of_strongest": 3, "kinetic_energy_and_motion": "O 86%"}, {"frequency_cm-1": 343, "symmetry": "E", "area_percent_of_strongest": "<1", "kinetic_energy_and_motion": "O 82%"}, {"frequency_cm-1": 365, "symmetry": "E", "area_percent_of_strongest": 1, "kinetic_energy_and_motion": "Ge 48%, Te 32%, O 20%"}, {"frequency_cm-1": 419, "symmetry": "A1", "area_percent_of_strongest": 3, "kinetic_energy_and_motion": "O 100%"}, {"frequency_cm-1": 492, "symmetry": "E", "area_percent_of_strongest": 2, "kinetic_energy_and_motion": "O 94%; stretches Ge–O"}, {"frequency_cm-1": 539, "symmetry": "E", "area_percent_of_strongest": 2, "kinetic_energy_and_motion": "O 90%; stretches Ge–O"}, {"frequency_cm-1": 625, "symmetry": "E", "area_percent_of_strongest": 3, "kinetic_energy_and_motion": "O 100%; stretches Te–O"}, {"frequency_cm-1": 660, "symmetry": "A1", "area_percent_of_strongest": 5, "kinetic_energy_and_motion": "O 100%; stretches Ge–O"}, {"frequency_cm-1": 691, "symmetry": "E", "area_percent_of_strongest": 2, "kinetic_energy_and_motion": "O 95%; stretches Te–O"}, {"frequency_cm-1": 710, "symmetry": "A1", "area_percent_of_strongest": 100, "kinetic_energy_and_motion": "O 100%; stretches Te–O"}], "optical_modes_by_where_symmetry_allows_them": {"Raman": "3A1", "infrared": "5A2", "Raman and infrared": "8E"}, "mean_electronic_permittivity": 3.9}, "ground_state": {"method": "r²SCAN", "program": "dft", "energy_above_hull_meV_per_atom": 9, "magnetic_order": "none"}, "notes_on_the_results": {"notes": ["In the vibration at 710 cm⁻¹, with the largest move of an atom taken as 0.1 Å, the first-order changes of length include +0.10 Å for Te–O (1.93 Å long) and −0.07 Å for Zn–O (2.16 Å long).", "With a least direct gap of only 2.92 eV in r²SCAN, the Raman strengths are rough, and in our test a gap of 1.2 eV gave ZnO the wrong strongest line. They grow fast as a gap narrows, so any error in the gap shows in them, and a laser of 2.33 eV that is near the real gap, or above it, gives other strengths, by resonance.", "Polar modes are given at their transverse frequencies, with only the Raman area that is scattered within about 15 cm⁻¹ of those. Their longitudinal and oblique waves scatter at other frequencies, up to 746 cm⁻¹, and are left out of the lines, the total and the shares."]}, "run_times": {"this_property": ["r²SCAN DFPT Γ-point phonons, permittivity and Born charges with their ground state (9 atoms, 150 k-points, further k-points of its own for the field's response): 21 s on 16 vCPUs (AMD EPYC).", "r²SCAN DFPT Raman tensors and χ⁽²⁾ with their ground state (9 atoms, 5×5×5 k-mesh, further k-points of its own for the field's response): 42 s on 16 vCPUs (AMD EPYC).", "Together these used 17 vCPU-minutes."]}}